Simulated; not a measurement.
{"formula": "Mg14HfNb", "space_group": "Amm2", "property": "orbital make-up of the electronic states", "method": {"name": "r²SCAN, with Löwdin's projections of the states", "program": "our DFT code", "known_error": "In our tests on 61 crystals, our DFT code and VASP agreed within 0.05 eV on a centre and 1 point on a share nine times in ten, but another choice of orbitals often changes a share by 10 to 60% of itself, and typically moves a centre by 0.1 eV, or by 0.3 for an early metal's d and 0.7 for a metal's p."}, "notes": ["Our DFT code projects the states on free atoms' orbitals, made orthogonal by Löwdin's method, and our own script averages over energy, so counts and shares are approximate.", "A shell's centre is the mean energy of the middle 80% of its filled states, over all its element's atoms, and its marks are the means around their 10% and 90% points. Its count includes its share of the bonds, so a formally empty shell has one too.", "Energies are from the Fermi level, and states are counted down to −17 eV. A shell may have gaps between its marks, so its centre is a mean and needn't be a level. Weight in a distant band can pull a mark far out, and the centre too.", "Densities of states are of both spins, and are converged to about 5%, except beside narrow peaks and in dips. Those at the Fermi level are averaged over about 0.1 eV, so beside a steep edge they take in its tail.", "These states are calculated without spin–orbit coupling, which would split Hf 5d.", "The remaining notes are on the crystal's structure and ground state.", "r²SCAN can give a metal moments that are too large, or that the real one lacks, and can choose the wrong order."], "caution": "Some of these results are doubtful; see the notes after them.", "structure": {"cell": {"a": 10.229, "b": 6.094, "c": 11.229}, "sites": [["Mg", "2a", 0, 0, 0], ["Mg", "2a", 0, 0, 0.4985], ["Mg", "4c", 0.25, 0, 0.6568], ["Mg", "4c", 0.2577, 0, 0.1555], ["Mg", "4d", 0, 0.2492, 0.2494], ["Mg", "4e", 0.5, 0.248, 0.7536], ["Mg", "8f", 0.2549, 0.248, 0.9124], ["Hf", "2b", 0.5, 0, 0.5019], ["Nb", "2b", 0.5, 0, 0.0016]], "relaxed_in": "r²SCAN", "starting_structure": "a calculated one from the Alexandria database"}, "values": {"filled_shells": {"Hf 5d": {"electrons_per_atom": 3.7, "centre_eV": -1.26, "lower_mark_eV": -3.1, "upper_mark_eV": -0.2}, "Nb 4d": {"electrons_per_atom": 5.0, "centre_eV": -1.25, "lower_mark_eV": -2.9, "upper_mark_eV": -0.3}}, "states_at_the_fermi_level_per_eV_per_atom": 0.51, "mean_states_per_eV_per_atom_in_ranges_from_the_fermi_level": {"−1.5 to 0 eV": 0.57, "−0.3 to 0 eV": 0.55, "0 to 0.3 eV": 0.49, "0 to 1.5 eV": 0.48}, "shares_at_the_fermi_level_percent": {"Hf 5d": 20, "Nb 4d": 19, "the rest": 61}, "states_at_the_fermi_level_per_eV_per_atom_of_its_element": {"Hf 5d": 1.62, "Nb 4d": 1.54}}, "ground_state": {"method": "r²SCAN", "program": "our DFT code", "energy_above_hull_meV_per_atom": 97, "magnetic_order": "antiferromagnetic"}, "notes_on_the_results": {"notes": ["Within 1.5 eV of the Fermi level the density of states, per eV and atom and averaged over about 0.1 eV, is highest (0.64) at −0.70 eV. Within 1.5 eV of the Fermi level it is lowest (0.39) at +0.85 eV.", "The rest of the states lies in shells that aren't named, such as most elements' outer s, or in no orbital, as between the atoms. At the Fermi level it is so large that the named shells are a poor description. Most metals' empty p shells aren't projected on, so their neighbours' counts and shares take in part of that weight.", "The remaining notes are on the crystal's structure and ground state.", "Learned potentials relaxed some other structures of this formula and put them higher, and DFT didn't calculate them, so one may still be lower."]}, "run_times": {"this_property": ["Our DFT code, r²SCAN single point with density of states (32 atoms, 6×6×6 k-mesh, 11×11×11 k-mesh for the density of states, spin-polarised): 18 min on 16 vCPUs (Intel Xeon)."]}}